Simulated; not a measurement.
{"formula": "Cu2In2TeS3", "space_group": "C2", "property": "refractive index and optical absorption", "method": {"name": "r²SCAN by independent particles, moved to HSE06's gap, without excitons, local fields, phonons or spin–orbit coupling", "program": "dft", "known_error": "In our tests on 54 crystals with direct gaps over 1.2 eV, it missed the refractive index measured below the gap by 3% on average, while Abbe numbers were about a quarter too high, and absorption near the edge was often only half the measured."}, "notes": ["The onsets share the error of HSE06's gap. In our tests on 80 compounds of Cu or Ag, HSE06 missed the measured gap by 0.35 eV on average, and was usually too narrow.", "The remaining notes are on the crystal's structure and ground state.", "The ground state's two gaps alone don't show whether spin–orbit coupling has inverted the bands.", "r²SCAN puts Cu's and Ag's filled d levels too high, so such a compound's gap is typically 0.6 to 1.1 eV too narrow, and can close."], "caution": "Some of these results are doubtful; see the notes after them.", "values": {"refractive_index_at_long_wavelengths": 2.9, "electronic_permittivity": 8.43, "refractive_index_at_589_nm": 3.14, "refractive_index_at_589_nm_by_polarisation": {"at 21° from a": 3.09, "along b": 3.15, "at 47° from c": 3.18}, "birefringence_at_long_wavelengths": 0.055, "birefringence_at_589_nm": 0.095, "abbe_number": null, "onset_of_direct_absorption_at_1_per_μm_eV": 1.08, "onset_above_band_gap_eV": 0.04, "onset_of_direct_absorption_at_10_per_μm_eV": 2.21, "direct_absorption_at_589_nm_per_μm": 8.5, "efficiency_of_an_ideal_solar_cell_0.5_μm_thick_by_direct_absorption_percent": 30.8}, "structure": {"cell": {"a": 12.771, "b": 5.715, "c": 5.68, "beta": 116.22}, "sites": [["Cu", "4c", 0.1384, 0, 0.4157], ["In", "4c", 0.1297, 0.46, 0.8648], ["Te", "2a", 0, 0.7702, 0], ["S", "2b", 0, 0.1978, 0.5], ["S", "4c", 0.2499, 0.7286, 0.7256]], "relaxed_in": "r²SCAN", "starting_structure": "a calculated one from the Open Quantum Materials Database"}, "ground_state": {"method": "r²SCAN", "program": "dft", "energy_above_hull_meV_per_atom": 29, "magnetic_order": "none"}, "notes_on_the_results": {"notes": ["Every transition is moved up by 0.71 eV, which makes the least direct gap 1.04 eV, as in HSE06. That is also its band gap.", "The transition across r²SCAN's least direct gap, at Γ, is allowed: its Kane energy 2|p|²/m is 1.41 eV, as a mean over polarisations. Another strong transition lies only 0.05 eV higher, and isn't counted.", "The polarisations' onsets lie close together: their spread, from where one reaches 1 per μm to where all do, is 0.05 eV.", "Up to 8 eV, the mean ε₂, smoothed, has peaks of 5.9 at 2.7 eV and 9.1 at 5.8 eV.", "Light of 589 nm lies above the direct gap, so the index there is the real part of a complex one, which we haven't tested and which can change fast with the wavelength. The mean index rises by 0.2496 from 656 to 486 nm, for an Abbe number of 8.6, which doesn't count, since the crystal absorbs at or near those wavelengths.", "Sunlight (AM1.5G) offers 45.9 mA/cm² above the band gap of 1.04 eV, of which a film 500 nm thick on a mirror, with no reflection at its front, absorbs 44.4. With only the radiative loss of a perfect absorber with that gap, a film's efficiency would be 30.8%. That is as uncertain as the absorption near the edge.", "The shift exceeds the gap that it corrects, so the strength of the absorption near the edge is uncertain.", "Spin–orbit coupling, which is left out, narrows the least direct gap by 0.05 eV, and may move the onsets by as much."]}, "run_times": {"this_property": ["HSE06 single point (8 atoms, 75 k-points): 72 s on 16 vCPUs (AMD EPYC).", "r²SCAN single point with independent-particle optics, 2 runs (8 atoms, 200 k-points): 19 s (1 k-point for the optics, 11 empty bands) and 6.0 min (35 empty bands) on 4 vCPUs (AMD EPYC).", "Together these used 44 vCPU-minutes."]}}